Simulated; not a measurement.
{"formula": "Y3Ga3Cr2O12", "space_group": "Ia-3d", "property": "phonon spectrum", "method": {"name": "harmonic phonons by finite displacements in r²SCAN+U", "program": "The DFT code for the forces and phonopy 4.13 for the interpolation, with our own scripts for the force constants and sums", "known_error": "In our tests of r²SCAN on magnetic insulators, mostly with a U, the highest optical frequency at Γ, without any longitudinal shift, was typically 1% from the measured one and at worst 35% (17 crystals), and the entropy, which lacks the spins' part, up to 22% too low (4)."}, "notes": ["The force constants are from frozen waves at 2 distinct wavevectors, on a superlattice that is at least 12 Å across.", "The LO–TO splitting is from Born charges and ε∞ found by perturbation theory with PBEsol+U, on the crystal as relaxed in PBEsol+U, with a U of 2.8 eV on Cr, so the longitudinal modes and the highest frequency are less sure than the rest.", "The sums over the modes are given whether or not the crystal survives to each temperature, and leave out anharmonicity, thermal expansion and the spins' part.", "An instability between the calculated wavevectors could be missed, as could a weak one to a uniform strain.", "The Debye temperature is that of a Debye spectrum with the same mean frequency, and can lie far from the usual one, which rests on the sound waves.", "The dispersion's lines are in the reciprocal axes of the conventional cell, and run from Γ up to the wave that doubles the primitive cell. A point with * is interpolated, which is least sure for the lowest branches, and can make a real mode imaginary. At ζ = 0 the longitudinal modes have their shift for that direction. Only the lowest and the highest modes are listed, and … stands for the rest.", "The remaining notes are on the crystal's structure and ground state.", "In our tests on oxides, the gap in r²SCAN with a U missed measured ones by 0.5 eV on average, and was about as often too wide as too narrow.", "r²SCAN+U can choose the wrong magnetic order, or give one to a crystal that really has none."], "caution": "The crystal's structure or ground state is in some doubt; see the notes after the results.", "values": {"has_imaginary_modes": false, "highest_frequency_cm-1": 748, "optical_frequencies_at_gamma_cm-1": [108, 108, 108, 120, 120, 120, 123, 123, 123, 128, 128, 128, 132, 132, 132, 133, 133, 133, 134, 134, 142, 143, 143, 143, 143, 150, 150, 150, 163, 163, 163, 164, 164, 164, 166, 166, 171, 171, 171, 173, 173, 173, 178, 178, 178, 180, 180, 180, 195, 195, 195, 203, 203, 203, 211, 211, 219, 219, 219, 230, 230, 230, 236, 241, 241, 241, 256, 256, 256, 257, 258, 258, 258, 262, 271, 271, 273, 273, 273, 286, 286, 287, 287, 287, 288, 289, 289, 289, 293, 293, 293, 300, 300, 300, 300, 300, 309, 309, 309, 313, 323, 323, 323, 330, 330, 330, 332, 332, 332, 333, 333, 333, 342, 349, 349, 354, 359, 359, 366, 366, 366, 371, 371, 371, 373, 373, 373, 377, 377, 385, 385, 385, 386, 386, 386, 391, 391, 400, 401, 401, 401, 414, 414, 414, 415, 415, 415, 427, 427, 430, 430, 430, 430, 434, 434, 434, 440, 449, 449, 449, 450, 450, 450, 460, 460, 479, 479, 479, 485, 485, 485, 487, 487, 487, 496, 496, 502, 502, 502, 516, 516, 526, 526, 526, 527, 537, 537, 537, 589, 589, 589, 593, 598, 598, 598, 604, 604, 604, 617, 617, 617, 618, 618, 618, 636, 636, 636, 642, 642, 645, 645, 645, 660, 660, 660, 662, 662, 683, 683, 683, 697, 697, 704, 712, 720, 720, 722, 722, 722, 722, 722, 722, 742, 744, 748, 748, 748], "frequencies_at_zone_boundary_cm-1": {"H": [94, 94, 94, 94, 94, 94, 100, 100, 100, 100, 102, 102, 135, 135, 135, 135, 140, 140, 140, 140, 140, 140, 146, 146, 146, 146, 157, 157, 157, 157, 157, 157, 158, 158, 167, 167, 167, 167, 167, 167, 173, 173, 173, 173, 173, 173, 178, 178, 178, 178, 192, 192, 198, 198, 198, 198, 198, 198, 208, 208, 208, 208, 208, 208, 214, 214, 254, 254, 257, 257, 257, 257, 257, 257, 262, 262, 262, 262, 262, 262, 286, 286, 286, 286, 293, 293, 293, 293, 293, 293, 297, 297, 297, 297, 297, 297, 297, 297, 312, 312, 312, 312, 312, 312, 329, 329, 329, 329, 329, 329, 338, 338, 338, 338, 359, 359, 359, 359, 359, 359, 362, 362, 362, 362, 363, 363, 373, 373, 373, 373, 373, 373, 386, 386, 386, 386, 386, 386, 398, 398, 398, 398, 398, 398, 411, 411, 411, 411, 411, 411, 419, 419, 419, 419, 430, 430, 440, 440, 440, 440, 440, 440, 464, 464, 464, 464, 464, 464, 480, 480, 480, 480, 484, 484, 484, 484, 484, 484, 512, 512, 512, 512, 512, 512, 524, 524, 545, 545, 545, 545, 545, 545, 589, 589, 589, 589, 607, 607, 607, 607, 615, 615, 615, 615, 615, 615, 630, 630, 630, 630, 630, 630, 643, 643, 669, 669, 669, 669, 669, 669, 707, 707, 707, 707, 707, 707, 717, 717, 717, 717, 717, 717, 722, 722, 741, 741, 741, 741, 741, 741]}, "dispersion_cm-1": {"(ζ, 0, 0)": {"ζ = 0": [0, 0, 0, 108, 108, 108, 120, 120, 120, 123, 123, 124, 128, 128, 128, 132, 132, 132, 133, 133, 133, 134, 134, 142, 143, 143, 143, 148, 150, 150, 150, 163, 163, "…", 722, 722, 722, 722, 722, 722, 742, 744, 748, 748, 748], "ζ = 1/2*": [53, 53, 95, 105, 107, 107, 108, 109, 109, 110, 117, 125, 125, 126, 130, 130, 130, 134, 134, 137, 138, 138, "…", 733, 741, 744, 744, 744, 746], "ζ = 1": [94, 94, 94, 94, 94, 94, 100, 100, 100, 100, 102, 102, 135, 135, 135, 135, 140, 140, 140, 140, 140, 140, 146, 146, 146, 146, 157, 157, 157, 157, 157, 157, 158, 158, 167, 167, 167, 167, 167, 167, 173, 173, 173, 173, 173, 173, 178, 178, 178, 178, 192, 192, 198, 198, 198, 198, 198, 198, 208, 208, 208, 208, 208, 208, 214, 214, "…", 669, 669, 669, 669, 669, 669, 707, 707, 707, 707, 707, 707, 717, 717, 717, 717, 717, 717, 722, 722, 741, 741, 741, 741, 741, 741]}, "(ζ, ζ, 0)": {"ζ = 0": [0, 0, 0, 108, 108, 108, 120, 120, 120, 123, 123, 124, 128, 128, 128, 132, 132, 132, 133, 133, 133, 134, 134, 142, 143, 143, 143, 148, 150, 150, 150, 163, 163, "…", 722, 722, 722, 722, 722, 722, 742, 744, 748, 748, 748], "ζ = 1/4*": [38, 40, 69, 104, 104, 110, 111, 116, 120, 121, 121, 124, 126, 126, 129, 130, "…", 741, 744, 746, 747, 748], "ζ = 1/2*": [72, 72, 78, 78, 112, 112, 112, 112, 123, 123, 124, 124, 129, 129, 130, 130, 132, 132, 135, 135, 135, 135, 141, 141, 144, 144, 146, 146, 154, 154, "…", 717, 717, 730, 730, 739, 739, 742, 742, 747, 747]}, "(ζ, ζ, ζ)": {"ζ = 0": [0, 0, 0, 108, 108, 108, 120, 120, 120, 123, 123, 124, 128, 128, 128, 132, 132, 132, 133, 133, 133, 134, 134, 142, 143, 143, 143, 148, 150, 150, 150, 163, 163, "…", 722, 722, 722, 722, 722, 722, 742, 744, 748, 748, 748], "ζ = 1/2*": [88, 88, 88, 88, 95, 95, 95, 95, 130, 130, 130, 130, 132, 132, 132, 132, 134, 134, 134, 134, 139, 139, 139, 139, 155, 155, 155, 155, 158, 158, 158, 158, 161, 161, 161, 161, 161, 161, 161, 161, 172, 172, 172, 172, 175, 175, 175, 175, 182, 182, 182, 182, 187, 187, 187, 187, 195, 195, 195, 195, "…", 705, 705, 705, 705, 707, 707, 707, 707, 708, 708, 708, 708, 735, 735, 735, 735, 745, 745, 745, 745], "ζ = 1": [94, 94, 94, 94, 94, 94, 100, 100, 100, 100, 102, 102, 135, 135, 135, 135, 140, 140, 140, 140, 140, 140, 146, 146, 146, 146, 157, 157, 157, 157, 157, 157, 158, 158, 167, 167, 167, 167, 167, 167, 173, 173, 173, 173, 173, 173, 178, 178, 178, 178, 192, 192, 198, 198, 198, 198, 198, 198, 208, 208, 208, 208, 208, 208, 214, 214, "…", 669, 669, 669, 669, 669, 669, 707, 707, 707, 707, 707, 707, 717, 717, 717, 717, 717, 717, 722, 722, 741, 741, 741, 741, 741, 741]}}, "density_of_states": {"bin_width_cm-1": 40, "percent_of_modes": [0, 1, 3, 10, 10, 4, 7, 9, 7, 8, 8, 5, 5, 3, 2, 6, 4, 5, 3]}, "mean_frequency_cm-1": 376, "mean_frequency_by_element_cm-1": {"Y": 185, "Ga": 259, "Cr": 321, "O": 463}, "debye_temperature_of_the_mean_frequency_K": 722, "widest_gap_cm-1": 0, "zero_point_energy_meV_per_atom": 70.0, "vibrational_free_energy_meV_per_atom": {"50 K": 70, "100 K": 69, "200 K": 62, "298 K": 47, "600 K": -32, "1000 K": -191}, "vibrational_entropy_J_per_K_mol_atoms": {"50 K": 0.6, "100 K": 3.4, "200 K": 10.6, "298 K": 17.2, "600 K": 32.1, "1000 K": 44.2}, "isochoric_heat_capacity_J_per_K_mol_atoms": {"50 K": 1.9, "100 K": 6.6, "200 K": 14.4, "298 K": 18.7, "600 K": 23.0, "1000 K": 24.2}, "isochoric_specific_heat_at_298_K_J_per_g_K": 0.484, "mean_on_site_force_constant_N_per_m": {"Y": 212, "Ga": 379, "Cr": 365, "O": 227}, "rms_displacement_along_one_axis_at_298_K_Å": {"Y": 0.063, "Ga": 0.061, "Cr": 0.055, "O": 0.07}, "rms_displacement_along_one_axis_at_0_K_Å": {"Y": 0.035, "Ga": 0.035, "Cr": 0.035, "O": 0.052}}, "structure": {"cell": {"a": 12.286}, "sites": [["Y", "24c", 0.125, 0, 0.25], ["Ga", "24d", 0.375, 0, 0.25], ["Cr", "16a", 0, 0, 0], ["O", "96h", 0.0276, 0.056, 0.6505]], "relaxed_in": "r²SCAN+U (U = 1 eV on Cr)", "starting_structure": "a calculated one from the Materials Project"}, "ground_state": {"method": "r²SCAN+U", "program": "dft", "energy_above_hull_meV_per_atom": 0, "magnetic_order": "antiferromagnetic", "kind_of_order_is_decided_in_this_method": false}, "notes_on_the_results": {"notes": ["The optical frequencies at Γ are without the shift of the longitudinal modes, which takes none above the highest.", "The zone's boundary is listed only where a wave doubles the cell. The softest mode there has 40% of its kinetic energy on Y, 28% on Ga, 20% on O and 12% on Cr.", "The spectrum has no gap wider than 6 cm⁻¹.", "The forces are those of its calculated antiferromagnetic order at 0 K.", "The remaining notes are on the crystal's structure and ground state.", "The magnetic order is undecided, since the lowest states are too close to rank with confidence."]}, "run_times": {"this_property": ["r²SCAN+U single point, 19 runs (spin-polarised): from 42 s (80 atoms, 16 k-points) to 8.3 min (160 atoms, 2×2×2 k-mesh) on 16 vCPUs, summing to 57 min.", "PBEsol+U single point, 2 runs (80 atoms, spin-polarised): 17 s (3×3×3 k-mesh) and 43 s (4×4×4 k-mesh) on 16 vCPUs (Intel Xeon).", "PBEsol+U relaxation (80 atoms, 3×3×3 k-mesh, spin-polarised, 6 steps): 27 s on 16 vCPUs (AMD EPYC).", "PBEsol+U single point with band energies, 2 runs (80 atoms, 4×4×4 k-mesh, spin-polarised): 46 s (bands at 8 k-points) and 60 s (bands at 4 k-points) on 16 vCPUs (Intel Xeon).", "PBEsol+U DFPT permittivity and Born charges with their ground state (80 atoms, 3×3×3 k-mesh, further k-points of its own for the field's response, spin-polarised): 2.6 min on 16 vCPUs (Intel Xeon).", "phonopy, phonon spectrum and thermal properties from given force constants (80 atoms): 15 s on 4 vCPUs (AMD EPYC).", "phonopy, phonon density of states from given force constants (80 atoms): 5 s on 4 vCPUs (AMD EPYC).", "phonopy, phonon dispersion from given force constants (80 atoms): 4 s on 4 vCPUs (AMD EPYC).", "Together these used 17 vCPU-hours."]}}